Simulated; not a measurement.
{"series": "Al(CH3)3* → Al(CH3)2* + CH3*, on the clean faces of conductors", "what_changes": "the face", "about": "These values are gathered from the members' own records, and the series may have further members that aren't given here. A pair of members is compared in the methods that have both. The methods disagree on it if two put it in opposite orders, each by more than any stated margin, and it's otherwise too close to tell if one is within that margin. Signs are counted likewise. A percentage is null where the mean size is within the margin. Agreement between methods doesn't show that they're right.", "quantities": [{"quantity": "the reaction's energy, in eV", "methods_and_checks": ["Plane-wave PAW DFT. rev-vdW-DF2 made the structures and vibrations, from starts that learned potentials proposed, and r²SCAN+rVV10, optB88-vdW and RPBE are single points on those structures. optB88-vdW is close kin to rev-vdW-DF2, so their agreement shows little, and RPBE has no dispersion, so it binds large fragments too weakly. A star marks what is adsorbed. Each fragment is alone in its cell on a clean face, where a film that grows is crowded and rough. Energies are electronic, with no zero-point energy unless they say so. Against 9 binding energies of H, O and small molecules on Ru, Rh and Ir, derived from measurements, the mean absolute error was 0.33 eV (29% of the mean size) in rev-vdW-DF2, 0.49 (43%) in r²SCAN+rVV10, 0.33 (29%) in optB88-vdW and 0.29 (25%) in RPBE. In rev-vdW-DF2, all of them were too strong. RPBE's error is mostly that of NH₃ and two alkanes, which it binds too weakly or not at all. In rev-vdW-DF2, 7 differences between them of over 0.2 eV (0.61 on average) were 25% off, and 100% had the right sign. So rev-vdW-DF2 missed our pass mark (0.2 eV and 25%, with differences under 50% off and 85% right in sign). Trends between faces are barely tested. No measured case had a halogen, a precursor or a large ligand, or was on Mo or a compound. In all 26 whole reactions that were checked against tabulated enthalpies (of metal halides, carbonyls and RuO₄), all four methods put the way from the gaseous precursor to the film too far uphill, by a mean 1.6 to 1.9 eV a molecule (47% to 57% of the mean size). Their spread doesn't show this error, and how it's shared among the steps is unknown."], "members": [{"member": "Al₃Sc(111)", "rev-vdW-DF2": -0.35, "r²SCAN+rVV10": -0.42, "optB88-vdW": -0.3, "RPBE": -0.28}, {"member": "Al₃Ta(110)", "rev-vdW-DF2": 0.18, "r²SCAN+rVV10": 0.34, "optB88-vdW": 0.12, "RPBE": 0.01}, {"member": "Al₃Ti(110)", "rev-vdW-DF2": -0.08, "r²SCAN+rVV10": 0.03, "optB88-vdW": -0.13, "RPBE": -0.25}, {"member": "CoAl(110)", "rev-vdW-DF2": -0.59, "r²SCAN+rVV10": -0.49, "optB88-vdW": -0.59, "RPBE": -0.69}, {"member": "Cu(111)", "rev-vdW-DF2": 0.06, "r²SCAN+rVV10": -0.01, "optB88-vdW": 0.16, "RPBE": 0.05}, {"member": "D0₂₃-ZrAl₃(110)", "rev-vdW-DF2": 0.03, "r²SCAN+rVV10": 0.13, "optB88-vdW": 0.02, "RPBE": -0.11}, {"member": "IrAl(110)", "note": "Al(CH3)3* is 0.23 eV higher in rev-vdW-DF2 in the lowest pose found with no bond past the usual limit.", "rev-vdW-DF2": -0.26, "r²SCAN+rVV10": -0.34, "optB88-vdW": -0.17, "RPBE": -0.28}, {"member": "Mo(110)", "rev-vdW-DF2": -0.53, "r²SCAN+rVV10": -0.52, "optB88-vdW": -0.49, "RPBE": -0.64}, {"member": "Mo(111)", "rev-vdW-DF2": 0.03, "r²SCAN+rVV10": 0.02, "optB88-vdW": 0.05, "RPBE": 0.05}, {"member": "Mo(321)", "rev-vdW-DF2": -0.74, "r²SCAN+rVV10": -0.79, "optB88-vdW": -0.7, "RPBE": -0.83}, {"member": "Ni(111)", "rev-vdW-DF2": -0.44, "r²SCAN+rVV10": -0.38, "optB88-vdW": -0.37, "RPBE": -0.39}, {"member": "NiAl(100)", "rev-vdW-DF2": -0.74, "r²SCAN+rVV10": -0.69, "optB88-vdW": -0.77, "RPBE": -0.96}, {"member": "NiAl(110)", "rev-vdW-DF2": -0.11, "r²SCAN+rVV10": -0.26, "optB88-vdW": 0.0, "RPBE": -0.08}, {"member": "Ni₂Al₃(10-11)", "rev-vdW-DF2": -0.58, "r²SCAN+rVV10": -0.64, "optB88-vdW": -0.58, "RPBE": -0.65}, {"member": "Rh(100)", "rev-vdW-DF2": -0.2, "r²SCAN+rVV10": -0.18, "optB88-vdW": -0.2, "RPBE": -0.26}, {"member": "Rh(111)", "rev-vdW-DF2": -0.24, "r²SCAN+rVV10": -0.24, "optB88-vdW": -0.15, "RPBE": -0.15}, {"member": "Rh(211)", "rev-vdW-DF2": -0.95, "r²SCAN+rVV10": -0.97, "optB88-vdW": -0.85, "RPBE": -1.03}, {"member": "RhAl(110)", "rev-vdW-DF2": -0.13, "r²SCAN+rVV10": -0.29, "optB88-vdW": -0.01, "RPBE": -0.05}, {"member": "Ru(0001)", "rev-vdW-DF2": -0.64, "r²SCAN+rVV10": -0.53, "optB88-vdW": -0.56, "RPBE": -0.73}, {"member": "Ru(10-11)", "rev-vdW-DF2": -0.66, "r²SCAN+rVV10": -0.71, "optB88-vdW": -0.53, "RPBE": -0.53}, {"member": "Ru(10-15)", "rev-vdW-DF2": -0.91, "r²SCAN+rVV10": -1.02, "optB88-vdW": -0.76, "RPBE": -0.63}, {"member": "RuAl(100)", "rev-vdW-DF2": 0.43, "r²SCAN+rVV10": 0.63, "optB88-vdW": 0.37, "RPBE": 0.24}, {"member": "RuAl(110)", "rev-vdW-DF2": -0.37, "r²SCAN+rVV10": -0.41, "optB88-vdW": -0.26, "RPBE": -0.27}, {"member": "W(110)", "rev-vdW-DF2": -0.66, "r²SCAN+rVV10": -0.7, "optB88-vdW": -0.6, "RPBE": -0.79}, {"member": "γ-TiAl(110)", "rev-vdW-DF2": 0.12, "r²SCAN+rVV10": 0.27, "optB88-vdW": 0.07, "RPBE": -0.05}, {"member": "η₂-CuAl(001)", "rev-vdW-DF2": -0.28, "r²SCAN+rVV10": -0.12, "optB88-vdW": -0.32, "RPBE": -0.28}, {"member": "θ-CuAl₂(001)", "rev-vdW-DF2": -0.06, "r²SCAN+rVV10": -0.05, "optB88-vdW": -0.02, "RPBE": -0.09}, {"member": "θ-CuAl₂(101)", "rev-vdW-DF2": -0.31, "r²SCAN+rVV10": -0.38, "optB88-vdW": -0.32, "RPBE": -0.43}], "agreement": {"margin": 0.05, "all methods but RPBE": {"on_each_member's_sign": {"agree": 21, "disagree": 0, "too_close_to_tell": 7}, "on_each_pair's_order": {"agree": 310, "disagree": 17, "too_close_to_tell": 51}}, "all methods": {"on_each_member's_sign": {"agree": 19, "disagree": 1, "too_close_to_tell": 8}, "on_each_pair's_order": {"agree": 290, "disagree": 30, "too_close_to_tell": 58}}, "r²SCAN+rVV10 against rev-vdW-DF2": {"on_each_member's_sign": {"agree": 23, "disagree": 0, "too_close_to_tell": 5}, "on_each_pair's_order": {"agree": 332, "disagree": 6, "too_close_to_tell": 40}, "mean_difference": 0.00929, "mean_absolute_difference_as_percent_of_the_mean_size": 20.8, "mean_absolute_difference_in_changes_between_members_as_percent_of_their_mean_size": 27.8}, "optB88-vdW against rev-vdW-DF2": {"on_each_member's_sign": {"agree": 23, "disagree": 0, "too_close_to_tell": 5}, "on_each_pair's_order": {"agree": 329, "disagree": 4, "too_close_to_tell": 45}, "mean_difference": 0.0389, "mean_absolute_difference_as_percent_of_the_mean_size": 16.0, "mean_absolute_difference_in_changes_between_members_as_percent_of_their_mean_size": 18.4}, "RPBE against rev-vdW-DF2": {"on_each_member's_sign": {"agree": 22, "disagree": 0, "too_close_to_tell": 6}, "on_each_pair's_order": {"agree": 314, "disagree": 13, "too_close_to_tell": 51}, "mean_difference": -0.04, "mean_absolute_difference_as_percent_of_the_mean_size": 26.4, "mean_absolute_difference_in_changes_between_members_as_percent_of_their_mean_size": 32.5}}}, {"quantity": "the barrier, as the rise from the reactants to the highest of them, the top and the products, in eV", "methods_and_checks": ["Plane-wave PAW DFT. rev-vdW-DF2 made the structures and vibrations, from starts that learned potentials proposed, and r²SCAN+rVV10, optB88-vdW and RPBE are single points on those structures. optB88-vdW is close kin to rev-vdW-DF2, so their agreement shows little, and RPBE has no dispersion, so it binds large fragments too weakly. A star marks what is adsorbed. Each fragment is alone in its cell on a clean face, where a film that grows is crowded and rough. Energies are electronic, with no zero-point energy unless they say so. Against 15 barriers of small molecules on Ru, Rh, Ir and NiAl, derived from measurements (three are those of functionals that match molecular beams, one of them RPBE), the mean absolute error was 0.41 eV (46% of the mean size) in rev-vdW-DF2, 0.50 (55%) in r²SCAN+rVV10, 0.35 (39%) in optB88-vdW and 0.16 (18%) in RPBE. On average rev-vdW-DF2 put the 7 from the gas 0.56 eV (77%) too low, the 5 splittings on the surface 0.29 eV (31%) too low and the 3 recombinations 0.28 eV (22%) too high. In rev-vdW-DF2, 29 differences between them of over 0.2 eV (0.87 on average) were 58% off, and 86% had the right sign. So rev-vdW-DF2 missed our pass mark (0.2 eV and 25%, with differences under 50% off and 85% right in sign). RPBE met it. Trends between faces are barely tested. No measured case had a halogen, a precursor or a large ligand, or was on Mo or a silicide. In all 26 whole reactions that were checked against tabulated enthalpies (of metal halides, carbonyls and RuO₄), all four methods put the way from the gaseous precursor to the film too far uphill, by a mean 1.6 to 1.9 eV a molecule (47% to 57% of the mean size). Their spread doesn't show this error, and how it's shared among the steps is unknown."]}]}